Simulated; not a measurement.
{"formula": "SrGeO3", "space_group": "P-1", "property": "relaxed structure and formation energy", "method": {"name": "r²SCAN", "program": "dft", "known_error": "On oxides and halides in our tests, it missed measured formation enthalpies by 0.07 eV per atom and volumes by 1% on average. Its competing phases and elements may have used any of our builds. Put on one zero, their energies agreed within 0.13 meV per atom in nine of ten, but about one magnetic run in fifty ended in another state."}, "notes": ["A learned potential took the relaxation's first steps, and DFT finished it. No distortion of lower symmetry was looked for, except any that an order of spins or orbitals brings, so the crystal may be unstable against one.", "The hull is built from a list of measured and predicted phases of these elements, in the same method. Most of those were relaxed by a learned potential and then loosely by DFT, which in a few left the potential's cell as it was.", "A label such as Sr1 counts that element's sites, in the structure's order.", "The formation energy is relative to fcc Sr (ferromagnetic in r²SCAN, unlike the real metal; the moments lower that metal by about 8 meV per Sr atom), diamond Ge and O₂ molecules.", "The gap in r²SCAN is typically 20 to 30% too narrow, by our tests."], "values": {"formation_energy_eV_per_atom": -2.521, "energy_above_hull_meV_per_atom": 0, "cohesive_energy_eV_per_atom": 5.36, "band_gap_eV": 4.13, "gap_is_direct": true, "least_direct_gap_eV": 4.13, "density_g_per_cm3": 4.59, "volume_Å3_per_atom": 15.07, "magnetic_order": "none", "dimensions_of_bonding": 3, "is_polar": false, "nearest_neighbours_Å": {"Ge–O": 1.71, "Sr–O": 2.43}, "neighbours": {"Sr1": "7 O (6 at 2.44 to 2.66 and 1 at 3.15 Å) [1 more O at 3.62 Å]", "Sr2": "7 O (6 at 2.48 to 2.65 and 1 at 3.25 Å) and 1 Ge at 3.18 Å [1 more O at 3.58 Å]", "Sr3 and Sr4": "8 O at 2.55 to 2.82 Å", "Sr5 and Sr6": "6 O at 2.43 to 2.77 Å [more O from 3.32 Å]", "Ge1, Ge2, Ge3, Ge4, Ge5 and Ge6": "4 O at 1.71 to 1.82 Å [GeO₄ tetrahedron, angles 100 to 121°]", "O1, O2, O3, O6, O8, O9, O10, O11, O13, O16, O17 and O18": "1 Ge at 1.71 to 1.73 Å and 3 Sr at 2.43 to 2.82 Å", "O4": "2 Ge at 1.80 Å (120° apart) and 1 Sr at 3.15 Å", "O5, O7, O12 and O14": "2 Ge at 1.78 to 1.82 Å (119 to 120° apart) and 1 Sr at 2.64 to 2.68 Å", "O15": "2 Ge at 1.80 Å (119° apart) and 2 Sr at 3.25 and 3.32 Å"}, "shortest_distances_of_other_pairs_Å": {"Ge–Ge": 3.09, "Sr–Sr": 3.74}, "lowest_mixture_of_other_formulas": [{"formula": "SrGe2O5", "space_group": "C2/c", "share_of_atoms": 0.533, "formation_energy_eV_per_atom": -2.251, "structure_is_by_analogy": true}, {"formula": "Sr2GeO4", "space_group": "Pna2_1", "share_of_atoms": 0.467, "formation_energy_eV_per_atom": -2.746, "structure_is_from": "the Materials Project"}], "energy_above_that_mixture_meV_per_atom": -40}, "measured": ["Measured at an unlisted temperature: a = 8.699 Å, b = 9.935 Å, c = 11.148 Å, α = 73.96°, β = 89.97° and γ = 77.89° (Doklady Akademii Nauk SSSR 233, 1086, 1977; COD 1530475). The relaxed volume is 0.1% larger. In the measured cell, the relaxed fractional coordinates put every atom within 0.08 Å of its measured place.", "Measured on SrGeO3 (cubic perovskite, Pm-3m): band gap 2.8 eV.", "Measured on SrGeO3 (cubic perovskite, Pm-3m): band gap 2.7 eV.", "Measured: density 4.47 g/cm³ (triclinic, direct density measurement).", "Measured on SrGeO3 (cubic perovskite, Pm-3m): smallest direct gap 3.5 eV.", "Measured: volume 15.06 Å³/atom (diffraction)."], "structure": {"cell": {"a": 8.664, "b": 9.956, "c": 11.178, "alpha": 73.93, "beta": 89.95, "gamma": 77.87}, "sites": [["Sr", "2i", 0.0681, 0.1484, 0.1562], ["Sr", "2i", 0.1011, 0.1488, 0.5155], ["Sr", "2i", 0.2483, 0.4979, 0.0105], ["Sr", "2i", 0.2486, 0.5023, 0.5087], ["Sr", "2i", 0.4153, 0.8501, 0.3371], ["Sr", "2i", 0.4237, 0.8425, 0.9858], ["Ge", "2i", 0.0032, 0.4952, 0.7507], ["Ge", "2i", 0.1056, 0.7909, 0.2165], ["Ge", "2i", 0.2406, 0.2034, 0.861], ["Ge", "2i", 0.2546, 0.7949, 0.7108], ["Ge", "2i", 0.4, 0.2037, 0.359], ["Ge", "2i", 0.4972, 0.5068, 0.7487], ["O", "2i", 0.0037, 0.5866, 0.86], ["O", "2i", 0.0426, 0.4141, 0.4035], ["O", "2i", 0.0774, 0.8963, 0.635], ["O", "2i", 0.0903, 0.1094, 0.8434], ["O", "2i", 0.1234, 0.6265, 0.178], ["O", "2i", 0.1308, 0.7631, 0.3757], ["O", "2i", 0.1849, 0.3684, 0.7403], ["O", "2i", 0.2308, 0.8965, 0.1409], ["O", "2i", 0.2436, 0.76, 0.8708], ["O", "2i", 0.2507, 0.2393, 0.0035], ["O", "2i", 0.2732, 0.1024, 0.3294], ["O", "2i", 0.3148, 0.6288, 0.6745], ["O", "2i", 0.3675, 0.2398, 0.5009], ["O", "2i", 0.3836, 0.3672, 0.2382], ["O", "2i", 0.4015, 0.8937, 0.6467], ["O", "2i", 0.42, 0.0971, 0.8444], ["O", "2i", 0.4539, 0.5865, 0.3588], ["O", "2i", 0.4949, 0.4154, 0.903]], "relaxed_in": "r²SCAN", "before_relaxation": {"source": "a measured one from the Crystallography Open Database", "space_group": "P-1", "cell": {"a": 8.699, "b": 9.935, "c": 11.148, "alpha": 73.96, "beta": 89.97, "gamma": 77.89}, "sites": [["Sr", "2i", 0.0675, 0.1476, 0.1559], ["Sr", "2i", 0.1014, 0.1485, 0.516], ["Sr", "2i", 0.2483, 0.4976, 0.011], ["Sr", "2i", 0.2485, 0.5024, 0.5085], ["Sr", "2i", 0.4142, 0.8497, 0.3372], ["Sr", "2i", 0.4245, 0.8425, 0.9852], ["Ge", "2i", 0.0036, 0.4949, 0.7502], ["Ge", "2i", 0.1055, 0.7904, 0.2162], ["Ge", "2i", 0.2404, 0.2036, 0.8611], ["Ge", "2i", 0.2548, 0.795, 0.7109], ["Ge", "2i", 0.3997, 0.2036, 0.359], ["Ge", "2i", 0.4973, 0.5067, 0.7488], ["O", "2i", 0.003, 0.59, 0.86], ["O", "2i", 0.043, 0.414, 0.404], ["O", "2i", 0.083, 0.895, 0.634], ["O", "2i", 0.091, 0.109, 0.842], ["O", "2i", 0.126, 0.626, 0.178], ["O", "2i", 0.134, 0.77, 0.374], ["O", "2i", 0.182, 0.368, 0.739], ["O", "2i", 0.228, 0.895, 0.141], ["O", "2i", 0.24, 0.763, 0.87], ["O", "2i", 0.251, 0.239, 0.005], ["O", "2i", 0.272, 0.106, 0.328], ["O", "2i", 0.314, 0.632, 0.673], ["O", "2i", 0.365, 0.234, 0.502], ["O", "2i", 0.383, 0.365, 0.242], ["O", "2i", 0.405, 0.89, 0.646], ["O", "2i", 0.42, 0.098, 0.843], ["O", "2i", 0.455, 0.589, 0.358], ["O", "2i", 0.495, 0.416, 0.903]]}}, "notes_on_the_results": {"notes": ["Through their 7 O, Sr1 and Sr2 each share edges with 4 Sr and 2 Ge, and corners with 4 Sr and 4 Ge. Through their 8 O, Sr3 and Sr4 each share edges with 6 Sr and 2 Ge, and corners with 6 Ge. Through their 6 O, Sr5 and Sr6 each share edges with 4 Sr and 1 Ge, and corners with 4 Sr (Sr–O–Sr 120 to 130°) and 4 Ge. Through their 4 O, Ge1, Ge2, Ge4 and Ge6 each share edges with 2 Sr, and corners with 4 Sr and 2 Ge (Ge–O–Ge 119 to 120°). Through their 4 O, Ge3 and Ge5 each share an edge with 1 Sr, and corners with 6 Sr and 2 Ge (Ge–O–Ge 119 to 120°).", "Another structure of this formula, a measured one (COD 2006043) in space group C2/c, lies 5 meV per atom above the crystal, which counts as a tie, and its volume is about 6% larger.", "The relaxed crystal is itself among the listed phases, one from the Materials Project, and the Materials Project or the COD lists a sample in its space group.", "No moments survive from a start with parallel spins.", "The band gap is direct, at Γ."]}, "run_times": {"relaxation_and_ground_state": ["The learned potential PET-MAD, first guess at the structure, which DFT may not use (60 atoms): 21 s on 4 vCPUs (Intel Xeon).", "r²SCAN single point (60 atoms, 12 k-points, spin-polarised): 3 s on one H100 GPU.", "r²SCAN single point (60 atoms, 48 k-points): 3.6 min on 4 vCPUs (Intel Xeon Platinum 8488C).", "r²SCAN relaxation (60 atoms, 12 k-points, 5 steps): 19 s on 16 vCPUs (AMD EPYC).", "r²SCAN single point with band energies, 2 runs (60 atoms, 12 k-points): 37 s (bands at 30 k-points) and 82 s (bands at 82 k-points) on 16 vCPUs (AMD EPYC).", "Together these used 52 vCPU-minutes and 3 s of an H100."]}}